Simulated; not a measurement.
{"material": "amorphous Mg₀.₉P₀.₁O₁.₁₅ on Si", "family": "amorphous insulators on silicon, germanium and other cubic channels", "design": {"channel": "Si", "host": "Mg", "guest": "P", "share": 0.1, "nitrogen": 0}, "what": "one periodic stack of amorphous Mg₀.₉P₀.₁O₁.₁₅ and Si(001), with two interfaces", "formula": "Mg59O90P6Si88", "method": "A stack is periodic, with two abrupt interfaces on Si(001), and has no native oxide, interlayer, hydrogen or fixed charge. The insulator has just enough extra anions to take the electrons of the faces' cut bonds. The insulator was melted and quenched between the faces by the learned potential PET-MAD, with every mass set to 25 u, under restraints that keep the channel whole, its back bonds free of anions, the anions apart and the film unpolarised. Then r²SCAN relaxed it for up to about eight steps at one k-point, with the channel's inner planes held, and lined up the two sides by the potentials at their atoms. The insulator's edges are medians over 6 cells of the glass alone, which PET-MAD quenched and r²SCAN relaxed. They are from PBE0 with 1/ε∞ of exact exchange, in one snapshot of PET-MAD's zero-point and 300 K vibrations. The channel's edges are HSE06's at r²SCAN's lattice, with the valence edge raised as spin–orbit coupling raises r²SCAN's. The code is our DFT code, but for the channel's lattice and spin–orbit shift and the glass's ε∞, which are VASP's.", "check_against_measurements": {"summary": "This method failed its check, against internal photoemission from one group on 12 channels and photoemission from seven groups on silicon. Between channels, a change in the insulator's conduction edge over the channel's valence edge was 0.68 eV off (root mean square), where 0.5 was allowed and predicting no change gives 0.70. A change of insulator was 0.69 eV off for electrons, against 0.64, and 0.87 for holes, against 0.92. Without silica, both were about twice as far off as predicting no change. Against internal photoemission, the conduction edges of insulators other than silica lay 0.5 eV too low on silicon, on average, and 0.5 eV too high on germanium. Barriers for holes were 0.7 eV too high on average, and Al₂O₃'s and HfO₂'s on silicon 0.9 to 2.3 eV too high. Nine of the alloy channels weren't compared, SiGe among them. The channel's gap, which the barrier for electrons subtracts, is unchecked, as are the density, the permittivity and the bonds.", "properties": {}}, "caveats": ["The potential feels no long-range field, and it sets where the ions near the interface end up, and so the interface's dipole. Melting eight pairs again in r²SCAN moved their mean barriers by up to 0.7 eV, and the standard errors leave that out.", "A stack has a gap if r²SCAN gives it over 0.3 eV at its one k-point. The others are averaged in, and the mean is unsound if they are the majority.", "By our own rule, a cell is partly crystallised if its cations' strongest Bragg peak is over half a perfect crystal's. Glassy ones have 0.15 to 0.4 of it, and some lie between.", "The hybrid's gaps of these glasses can miss those of real films by about 2 eV either way. Silica's is 9.9 eV against a measured 8.9 (Afanas'ev and Stesmans, 2000)."], "against_photoemission": "This very pair wasn't compared. In the check's MgO on Si, the insulator's conduction edge over the channel's valence edge is 0.80 eV below one group's measured value, and the barrier for holes is 0.31 eV above what follows from that group's gap of the insulator. This design may miss by another amount.", "this_stack": {"electron_barrier_ev": 1.675, "hole_barrier_ev": 3.486, "r2scan_gap_at_one_k_point_ev": 0.619}, "mean_of_all_stacks": {"electron_barrier_ev": 1.872, "hole_barrier_ev": 3.289, "percent_with_a_gap": 60.0}, "partly_crystallised": false, "strongest_bragg_peak_of_the_cations": 0.169, "mean_atom_of_the_channel_faces": {"bonds_to_insulator_anions": 2.125, "bonds_to_insulator_cations": 0.125, "bonds_along_the_face": 0.0, "share_with_under_four_bonds": 0.0}, "largest_force_left_ev_angstrom": 0.203, "quench_ps": 14.7, "structure_from_learned_potential": {"lattice_angstrom": [[10.88, 0.0, 0.0], [0.0, 10.88, 0.0], [0.0, 0.0, 30.771]], "sites_fractional": [["Si", 0.9561, 0.9876, 0.4455], ["Si", 0.2569, 0.2126, 0.4476], ["Si", 0.026, 0.5176, 0.4352], ["Si", 0.2192, 0.7433, 0.4379], ["Si", 0.5308, 0.0137, 0.4376], ["Si", 0.7302, 0.23, 0.442], ["Si", 0.5311, 0.5623, 0.4491], ["Si", 0.7797, 0.7416, 0.451], ["Si", 0.1409, 0.3622, 0.4016], ["Si", 0.3855, 0.1234, 0.3953], ["Si", 0.1111, 0.8895, 0.3993], ["Si", 0.3793, 0.6385, 0.3987], ["Si", 0.6201, 0.3884, 0.4052], ["Si", 0.872, 0.131, 0.3963], ["Si", 0.6404, 0.8633, 0.399], ["Si", 0.8784, 0.6262, 0.3958], ["Si", 0.0048, 0.2535, 0.3548], ["Si", 0.2499, 0.0013, 0.3544], ["Si", 0.0008, 0.7547, 0.353], ["Si", 0.2562, 0.4989, 0.3559], ["Si", 0.5045, 0.2599, 0.355], ["Si", 0.7502, 0.9987, 0.3534], ["Si", 0.5034, 0.7571, 0.3533], ["Si", 0.7479, 0.4988, 0.3553], ["Si", 0.125, 0.125, 0.3094], ["Si", 0.375, 0.375, 0.3094], ["Si", 0.125, 0.625, 0.3094], ["Si", 0.375, 0.875, 0.3094], ["Si", 0.625, 0.125, 0.3094], ["Si", 0.875, 0.375, 0.3094], ["Si", 0.625, 0.625, 0.3094], ["Si", 0.875, 0.875, 0.3094], ["Si", 0.0, 0.0, 0.2652], ["Si", 0.25, 0.25, 0.2652], ["Si", 0.0, 0.5, 0.2652], ["Si", 0.25, 0.75, 0.2652], ["Si", 0.5, 0.0, 0.2652], ["Si", 0.75, 0.25, 0.2652], ["Si", 0.5, 0.5, 0.2652], ["Si", 0.75, 0.75, 0.2652], ["Si", 0.125, 0.375, 0.221], ["Si", 0.375, 0.125, 0.221], ["Si", 0.125, 0.875, 0.221], ["Si", 0.375, 0.625, 0.221], ["Si", 0.625, 0.375, 0.221], ["Si", 0.875, 0.125, 0.221], ["Si", 0.625, 0.875, 0.221], ["Si", 0.875, 0.625, 0.221], ["Si", 0.0, 0.25, 0.1768], ["Si", 0.25, 0.0, 0.1768], ["Si", 0.0, 0.75, 0.1768], ["Si", 0.25, 0.5, 0.1768], ["Si", 0.5, 0.25, 0.1768], ["Si", 0.75, 0.0, 0.1768], ["Si", 0.5, 0.75, 0.1768], ["Si", 0.75, 0.5, 0.1768], ["Si", 0.125, 0.125, 0.1326], ["Si", 0.375, 0.375, 0.1326], ["Si", 0.125, 0.625, 0.1326], ["Si", 0.375, 0.875, 0.1326], ["Si", 0.625, 0.125, 0.1326], ["Si", 0.875, 0.375, 0.1326], ["Si", 0.625, 0.625, 0.1326], ["Si", 0.875, 0.875, 0.1326], ["Si", 0.0064, 0.9963, 0.0863], ["Si", 0.2493, 0.25, 0.0883], ["Si", 0.0001, 0.497, 0.086], ["Si", 0.2528, 0.7515, 0.0858], ["Si", 0.5051, 0.9956, 0.088], ["Si", 0.7553, 0.248, 0.0862], ["Si", 0.4956, 0.5038, 0.0903], ["Si", 0.7559, 0.7459, 0.0882], ["Si", 0.1255, 0.3688, 0.0408], ["Si", 0.3793, 0.1248, 0.0468], ["Si", 0.13, 0.8717, 0.0381], ["Si", 0.3802, 0.6242, 0.0419], ["Si", 0.6251, 0.3865, 0.0483], ["Si", 0.8877, 0.1224, 0.0401], ["Si", 0.6344, 0.8713, 0.0435], ["Si", 0.8842, 0.6306, 0.0412], ["Si", 0.0358, 0.2173, 0.9914], ["Si", 0.2518, 0.0151, 0.998], ["Si", 0.0031, 0.7539, 0.9891], ["Si", 0.2289, 0.5203, 0.9998], ["Si", 0.5025, 0.26, 0.0058], ["Si", 0.7884, 0.9666, 0.0001], ["Si", 0.5332, 0.7254, 0.9991], ["Si", 0.737, 0.5175, 0.0023], ["Mg", 0.2836, 0.0172, 0.8573], ["Mg", 0.2261, 0.1866, 0.6527], ["O", 0.146, 0.8473, 0.6047], ["O", 0.6442, 0.8506, 0.8092], ["O", 0.8031, 0.6428, 0.8713], ["O", 0.9584, 0.4784, 0.9], ["O", 0.6904, 0.3013, 0.5979], ["Mg", 0.239, 0.0957, 0.7436], ["Mg", 0.2495, 0.6823, 0.6047], ["O", 0.1195, 0.6331, 0.4534], ["Mg", 0.4141, 0.1949, 0.5406], ["Mg", 0.9933, 0.3424, 0.8043], ["O", 0.3893, 0.7645, 0.5738], ["O", 0.1088, 0.9814, 0.8681], ["Mg", 0.8355, 0.4239, 0.515], ["O", 0.3744, 0.8582, 0.8613], ["Mg", 0.4129, 0.4403, 0.9171], ["Mg", 0.981, 0.6337, 0.727], ["O", 0.3816, 0.4923, 0.7168], ["O", 0.6057, 0.5389, 0.7878], ["O", 0.1037, 0.7672, 0.7208], ["O", 0.7021, 0.7131, 0.6217], ["Mg", 0.1475, 0.5769, 0.822], ["O", 0.865, 0.3072, 0.7572], ["Mg", 0.4859, 0.7216, 0.6261], ["O", 0.6407, 0.624, 0.9806], ["Mg", 0.6831, 0.9084, 0.6176], ["Mg", 0.671, 0.7109, 0.7646], ["O", 0.6297, 0.2469, 0.7987], ["Mg", 0.5062, 0.1381, 0.7709], ["O", 0.4302, 0.0714, 0.8223], ["O", 0.1353, 0.2368, 0.7088], ["O", 0.4879, 0.5348, 0.6267], ["Mg", 0.331, 0.9227, 0.6081], ["Mg", 0.7444, 0.6869, 0.5538], ["O", 0.628, 0.1229, 0.4533], ["Mg", 0.9726, 0.1503, 0.73], ["O", 0.8127, 0.1183, 0.572], ["O", 0.3267, 0.7482, 0.6643], ["O", 0.6311, 0.3722, 0.7073], ["O", 0.8502, 0.881, 0.4438], ["Mg", 0.0685, 0.1534, 0.8879], ["O", 0.4628, 0.9645, 0.4811], ["O", 0.9871, 0.236, 0.9416], ["O", 0.1129, 0.6146, 0.9927], ["Mg", 0.4634, 0.9088, 0.9149], ["Mg", 0.9945, 0.0056, 0.8197], ["O", 0.588, 0.1354, 0.5512], ["Mg", 0.6297, 0.687, 0.9122], ["O", 0.9127, 0.3845, 0.6502], ["O", 0.2134, 0.5647, 0.5449], ["O", 0.0662, 0.7647, 0.8171], ["P", 0.6472, 0.1235, 0.9408], ["O", 0.496, 0.7742, 0.9518], ["O", 0.848, 0.7297, 0.5016], ["Mg", 0.4549, 0.8846, 0.8002], ["Mg", 0.3575, 0.6799, 0.8621], ["O", 0.7669, 0.417, 0.8619], ["O", 0.6156, 0.1659, 0.9876], ["O", 0.8549, 0.7298, 0.7587], ["Mg", 0.3284, 0.4344, 0.5189], ["Mg", 0.4393, 0.602, 0.7665], ["O", 0.8598, 0.1497, 0.6778], ["O", 0.186, 0.0957, 0.4677], ["O", 0.3, 0.6573, 0.7985], ["Mg", 0.0235, 0.6316, 0.5159], ["O", 0.3154, 0.9246, 0.7488], ["O", 0.9406, 0.5255, 0.8213], ["O", 0.9561, 0.1852, 0.8357], ["O", 0.8882, 0.8654, 0.9868], ["Mg", 0.0798, 0.4073, 0.6717], ["O", 0.0251, 0.7457, 0.9365], ["O", 0.7599, 0.8629, 0.6783], ["Mg", 0.551, 0.5215, 0.6858], ["O", 0.9704, 0.4849, 0.4825], ["O", 0.0578, 0.0736, 0.6065], ["Mg", 0.1034, 0.5763, 0.9274], ["Mg", 0.4818, 0.0853, 0.659], ["Mg", 0.5813, 0.4619, 0.8461], ["O", 0.6508, 0.0897, 0.6274], ["Mg", 0.8002, 0.3145, 0.6929], ["O", 0.9525, 0.0256, 0.4975], ["P", 0.7578, 0.7235, 0.6683], ["O", 0.5044, 0.7617, 0.7497], ["O", 0.3286, 0.28, 0.4877], ["Mg", 0.3581, 0.3917, 0.6227], ["P", 0.6835, 0.1646, 0.5865], ["O", 0.5098, 0.8999, 0.6392], ["O", 0.9247, 0.8767, 0.596], ["O", 0.4322, 0.3047, 0.9622], ["O", 0.5286, 0.0836, 0.917], ["Mg", 0.6938, 0.3887, 0.7677], ["O", 0.8883, 0.6699, 0.6689], ["Mg", 0.9529, 0.8841, 0.7419], ["Mg", 0.792, 0.1606, 0.8023], ["O", 0.3258, 0.9928, 0.9525], ["O", 0.1811, 0.3399, 0.622], ["O", 0.2608, 0.4827, 0.9499], ["Mg", 0.3359, 0.1725, 0.9343], ["O", 0.953, 0.5921, 0.573], ["O", 0.6737, 0.6501, 0.6983], ["O", 0.4216, 0.358, 0.5646], ["Mg", 0.5578, 0.1791, 0.8556], ["P", 0.0353, 0.9396, 0.6237], ["Mg", 0.8447, 0.3317, 0.9209], ["O", 0.0807, 0.0156, 0.7607], ["Mg", 0.0951, 0.4585, 0.5833], ["O", 0.8431, 0.0303, 0.7584], ["Mg", 0.198, 0.8039, 0.7766], ["O", 0.2467, 0.1863, 0.8808], ["O", 0.8503, 0.8903, 0.8443], ["O", 0.782, 0.4356, 0.9636], ["O", 0.3544, 0.2428, 0.7597], ["O", 0.5542, 0.0502, 0.7172], ["O", 0.7364, 0.0163, 0.9507], ["O", 0.1927, 0.6388, 0.8795], ["O", 0.2579, 0.7996, 0.4853], ["O", 0.8003, 0.2698, 0.4864], ["O", 0.3584, 0.0284, 0.5564], ["O", 0.9505, 0.3339, 0.5614], ["Mg", 0.8954, 0.728, 0.8202], ["Mg", 0.3119, 0.2834, 0.8313], ["Mg", 0.9235, 0.1868, 0.525], ["Mg", 0.2102, 0.8806, 0.6896], ["O", 0.4053, 0.25, 0.6577], ["O", 0.6526, 0.6449, 0.463], ["Mg", 0.0019, 0.6977, 0.6202], ["Mg", 0.2308, 0.6164, 0.6956], ["O", 0.6937, 0.0523, 0.8457], ["P", 0.7101, 0.913, 0.8479], ["O", 0.1607, 0.1316, 0.981], ["Mg", 0.5251, 0.9504, 0.541], ["Mg", 0.2221, 0.3768, 0.7473], ["Mg", 0.9357, 0.2104, 0.6212], ["Mg", 0.8497, 0.9175, 0.5355], ["Mg", 0.4554, 0.8797, 0.7064], ["O", 0.7039, 0.2202, 0.9125], ["P", 0.8662, 0.5178, 0.8648], ["Mg", 0.7364, 0.0373, 0.7063], ["O", 0.6823, 0.8689, 0.5541], ["O", 0.5014, 0.5812, 0.8859], ["O", 0.7197, 0.51, 0.554], ["Mg", 0.8447, 0.4512, 0.5977], ["O", 0.2948, 0.022, 0.6629], ["O", 0.4457, 0.5513, 0.4931], ["O", 0.1066, 0.5047, 0.7245], ["Mg", 0.1036, 0.8041, 0.8811], ["Mg", 0.574, 0.4392, 0.5795], ["O", 0.4589, 0.3373, 0.8646], ["Mg", 0.4541, 0.3186, 0.7127], ["O", 0.6498, 0.8579, 0.889], ["Mg", 0.3458, 0.6827, 0.5214], ["Mg", 0.2845, 0.975, 0.5002], ["O", 0.1367, 0.5809, 0.6377], ["O", 0.1708, 0.3895, 0.8088]]}, "structure_after_r2scan": {"lattice_angstrom": [[10.88, 0.0, 0.0], [0.0, 10.88, 0.0], [0.0, 0.0, 30.771]], "sites_fractional": [["Si", 0.9282, 0.9713, 0.4448], ["Si", 0.2556, 0.2053, 0.4503], ["Si", 0.0307, 0.5127, 0.4364], ["Si", 0.2172, 0.7433, 0.4399], ["Si", 0.5223, 0.0217, 0.4408], ["Si", 0.7257, 0.2325, 0.4423], ["Si", 0.5304, 0.5678, 0.4483], ["Si", 0.7929, 0.7203, 0.4561], ["Si", 0.1425, 0.3565, 0.4027], ["Si", 0.38, 0.1216, 0.3951], ["Si", 0.1015, 0.8856, 0.4021], ["Si", 0.3751, 0.6395, 0.3996], ["Si", 0.6188, 0.3921, 0.4062], ["Si", 0.8665, 0.1304, 0.3974], ["Si", 0.6147, 0.8935, 0.3913], ["Si", 0.8824, 0.6183, 0.3959], ["Si", 0.0038, 0.2509, 0.3554], ["Si", 0.2437, 0.9969, 0.3553], ["Si", 0.9996, 0.7529, 0.3534], ["Si", 0.2552, 0.4971, 0.3564], ["Si", 0.5035, 0.2591, 0.3557], ["Si", 0.7535, 0.0044, 0.3513], ["Si", 0.4993, 0.7518, 0.3527], ["Si", 0.7466, 0.4972, 0.3553], ["Si", 0.125, 0.125, 0.3094], ["Si", 0.375, 0.375, 0.3094], ["Si", 0.125, 0.625, 0.3094], ["Si", 0.375, 0.875, 0.3094], ["Si", 0.625, 0.125, 0.3094], ["Si", 0.875, 0.375, 0.3094], ["Si", 0.625, 0.625, 0.3094], ["Si", 0.875, 0.875, 0.3094], ["Si", 0.0, 0.0, 0.2652], ["Si", 0.25, 0.25, 0.2652], ["Si", 0.0, 0.5, 0.2652], ["Si", 0.25, 0.75, 0.2652], ["Si", 0.5, 0.0, 0.2652], ["Si", 0.75, 0.25, 0.2652], ["Si", 0.5, 0.5, 0.2652], ["Si", 0.75, 0.75, 0.2652], ["Si", 0.125, 0.375, 0.221], ["Si", 0.375, 0.125, 0.221], ["Si", 0.125, 0.875, 0.221], ["Si", 0.375, 0.625, 0.221], ["Si", 0.625, 0.375, 0.221], ["Si", 0.875, 0.125, 0.221], ["Si", 0.625, 0.875, 0.221], ["Si", 0.875, 0.625, 0.221], ["Si", 0.0, 0.25, 0.1768], ["Si", 0.25, 0.0, 0.1768], ["Si", 0.0, 0.75, 0.1768], ["Si", 0.25, 0.5, 0.1768], ["Si", 0.5, 0.25, 0.1768], ["Si", 0.75, 0.0, 0.1768], ["Si", 0.5, 0.75, 0.1768], ["Si", 0.75, 0.5, 0.1768], ["Si", 0.125, 0.125, 0.1326], ["Si", 0.375, 0.375, 0.1326], ["Si", 0.125, 0.625, 0.1326], ["Si", 0.375, 0.875, 0.1326], ["Si", 0.625, 0.125, 0.1326], ["Si", 0.875, 0.375, 0.1326], ["Si", 0.625, 0.625, 0.1326], ["Si", 0.875, 0.875, 0.1326], ["Si", 0.0058, 0.9956, 0.0868], ["Si", 0.2489, 0.2492, 0.0885], ["Si", 0.0004, 0.4959, 0.0862], ["Si", 0.2518, 0.7499, 0.087], ["Si", 0.5041, 0.9961, 0.0887], ["Si", 0.7534, 0.248, 0.0871], ["Si", 0.4959, 0.5025, 0.0908], ["Si", 0.7545, 0.7454, 0.0882], ["Si", 0.1236, 0.3652, 0.0409], ["Si", 0.3756, 0.1209, 0.0473], ["Si", 0.1276, 0.8672, 0.0396], ["Si", 0.3749, 0.6196, 0.0435], ["Si", 0.6231, 0.3838, 0.0486], ["Si", 0.8811, 0.1205, 0.0417], ["Si", 0.6289, 0.8701, 0.0443], ["Si", 0.8803, 0.626, 0.0415], ["Si", 0.0289, 0.2125, 0.9942], ["Si", 0.2454, 0.0109, 0.9996], ["Si", 0.9988, 0.7503, 0.992], ["Si", 0.2259, 0.5164, 0.0002], ["Si", 0.4993, 0.2555, 0.0077], ["Si", 0.7849, 0.9624, 0.0025], ["Si", 0.5232, 0.7236, 0.0022], ["Si", 0.731, 0.5158, 0.0023], ["Mg", 0.271, 0.0065, 0.8594], ["Mg", 0.2253, 0.1676, 0.6509], ["O", 0.1608, 0.8452, 0.5945], ["O", 0.6364, 0.8368, 0.8127], ["O", 0.8078, 0.6258, 0.8696], ["O", 0.9587, 0.4639, 0.9006], ["O", 0.6901, 0.2876, 0.5983], ["Mg", 0.2467, 0.0739, 0.7358], ["Mg", 0.2444, 0.673, 0.6059], ["O", 0.1218, 0.6289, 0.4545], ["Mg", 0.4176, 0.1865, 0.5425], ["Mg", 0.9917, 0.3199, 0.8034], ["O", 0.3933, 0.7479, 0.5769], ["O", 0.0981, 0.9776, 0.8747], ["Mg", 0.8395, 0.4192, 0.5164], ["O", 0.3603, 0.8461, 0.8633], ["Mg", 0.4076, 0.4292, 0.9185], ["Mg", 0.9737, 0.6059, 0.7315], ["O", 0.3768, 0.4704, 0.7188], ["O", 0.598, 0.5204, 0.7897], ["O", 0.1043, 0.7328, 0.7261], ["O", 0.7045, 0.6965, 0.6252], ["Mg", 0.1514, 0.5306, 0.8251], ["O", 0.859, 0.2887, 0.7588], ["Mg", 0.4825, 0.7018, 0.6299], ["O", 0.6329, 0.6251, 0.9837], ["Mg", 0.6762, 0.891, 0.6231], ["Mg", 0.6624, 0.6918, 0.7681], ["O", 0.6263, 0.2286, 0.8006], ["Mg", 0.5011, 0.119, 0.7744], ["O", 0.4214, 0.0714, 0.8286], ["O", 0.133, 0.2222, 0.7067], ["O", 0.4881, 0.5175, 0.63], ["Mg", 0.3383, 0.9052, 0.6127], ["Mg", 0.7632, 0.6726, 0.5602], ["O", 0.6224, 0.1271, 0.4544], ["Mg", 0.9761, 0.1218, 0.7278], ["O", 0.8141, 0.1046, 0.5734], ["O", 0.3153, 0.7355, 0.666], ["O", 0.6279, 0.3535, 0.709], ["O", 0.8091, 0.8684, 0.4427], ["Mg", 0.0647, 0.1496, 0.8915], ["O", 0.4618, 0.9638, 0.4838], ["O", 0.9794, 0.2325, 0.9447], ["O", 0.1087, 0.6092, 0.9944], ["Mg", 0.4524, 0.9005, 0.9168], ["Mg", 0.9711, 0.9834, 0.8289], ["O", 0.5939, 0.128, 0.5479], ["Mg", 0.6095, 0.6776, 0.9172], ["O", 0.9085, 0.352, 0.6512], ["O", 0.2109, 0.556, 0.5447], ["O", 0.0437, 0.8102, 0.8133], ["P", 0.6437, 0.1173, 0.9431], ["O", 0.4774, 0.7659, 0.955], ["O", 0.8594, 0.7153, 0.5039], ["Mg", 0.4479, 0.8679, 0.8032], ["Mg", 0.3411, 0.6684, 0.865], ["O", 0.7715, 0.4018, 0.8596], ["O", 0.615, 0.1644, 0.9895], ["O", 0.8478, 0.7064, 0.7623], ["Mg", 0.3334, 0.4291, 0.5193], ["Mg", 0.43, 0.5802, 0.769], ["O", 0.8468, 0.1191, 0.6819], ["O", 0.1863, 0.0894, 0.4718], ["O", 0.2884, 0.6308, 0.8019], ["Mg", 0.0341, 0.619, 0.5197], ["O", 0.3169, 0.9106, 0.7587], ["O", 0.954, 0.5083, 0.8216], ["O", 0.9522, 0.1712, 0.8385], ["O", 0.8864, 0.8635, 0.9894], ["Mg", 0.0757, 0.3793, 0.6731], ["O", 0.0189, 0.7407, 0.9392], ["O", 0.759, 0.8436, 0.6825], ["Mg", 0.5459, 0.5031, 0.6895], ["O", 0.9726, 0.4802, 0.4831], ["O", 0.0593, 0.0549, 0.6106], ["Mg", 0.0936, 0.5721, 0.929], ["Mg", 0.4857, 0.0667, 0.6632], ["Mg", 0.5784, 0.4526, 0.8487], ["O", 0.641, 0.0733, 0.6245], ["Mg", 0.7938, 0.288, 0.6957], ["O", 0.9317, 0.0108, 0.4965], ["P", 0.7541, 0.7044, 0.6727], ["O", 0.4941, 0.7407, 0.7534], ["O", 0.3319, 0.2736, 0.4889], ["Mg", 0.359, 0.3751, 0.6242], ["P", 0.6816, 0.1519, 0.5858], ["O", 0.5072, 0.8801, 0.6448], ["O", 0.935, 0.8539, 0.5973], ["O", 0.4283, 0.2996, 0.964], ["O", 0.5233, 0.0758, 0.9209], ["Mg", 0.687, 0.3707, 0.7698], ["O", 0.882, 0.6447, 0.6741], ["Mg", 0.9659, 0.8562, 0.7519], ["Mg", 0.7911, 0.1493, 0.8053], ["O", 0.3173, 0.9866, 0.9539], ["O", 0.183, 0.326, 0.6221], ["O", 0.2577, 0.4846, 0.9495], ["Mg", 0.3443, 0.1625, 0.9339], ["O", 0.9449, 0.5775, 0.5748], ["O", 0.6641, 0.6345, 0.7013], ["O", 0.4228, 0.3508, 0.5654], ["Mg", 0.5582, 0.1702, 0.8585], ["P", 0.0538, 0.9132, 0.6211], ["Mg", 0.8385, 0.3266, 0.9224], ["O", 0.088, 0.9838, 0.7354], ["Mg", 0.093, 0.4424, 0.5847], ["O", 0.8582, 0.0088, 0.7682], ["Mg", 0.199, 0.7816, 0.7803], ["O", 0.2423, 0.1777, 0.8839], ["O", 0.8358, 0.8695, 0.8536], ["O", 0.7686, 0.4429, 0.9602], ["O", 0.3532, 0.2188, 0.7582], ["O", 0.5571, 0.0322, 0.7218], ["O", 0.7328, 0.0103, 0.9528], ["O", 0.1668, 0.6346, 0.8768], ["O", 0.2586, 0.7955, 0.4876], ["O", 0.7989, 0.2676, 0.4864], ["O", 0.3658, 0.0196, 0.5613], ["O", 0.9508, 0.3245, 0.5597], ["Mg", 0.8909, 0.7197, 0.8227], ["Mg", 0.3178, 0.2539, 0.8316], ["Mg", 0.9193, 0.1791, 0.5239], ["Mg", 0.1769, 0.8718, 0.6933], ["O", 0.4052, 0.2296, 0.6575], ["O", 0.6475, 0.6679, 0.4586], ["Mg", 0.9894, 0.6735, 0.6246], ["Mg", 0.2183, 0.6012, 0.6967], ["O", 0.6873, 0.0376, 0.8495], ["P", 0.6978, 0.898, 0.8527], ["O", 0.1485, 0.122, 0.9846], ["Mg", 0.5309, 0.9427, 0.5432], ["Mg", 0.2212, 0.3527, 0.7466], ["Mg", 0.9268, 0.1767, 0.6265], ["Mg", 0.8472, 0.9211, 0.5439], ["Mg", 0.4355, 0.8562, 0.7093], ["O", 0.6986, 0.2133, 0.9139], ["P", 0.8713, 0.5019, 0.8638], ["Mg", 0.7388, 0.0056, 0.7173], ["O", 0.6856, 0.8568, 0.5588], ["O", 0.4904, 0.5716, 0.8876], ["O", 0.7185, 0.4994, 0.5548], ["Mg", 0.8399, 0.4234, 0.5991], ["O", 0.2958, 0.0043, 0.6699], ["O", 0.4514, 0.5515, 0.4936], ["O", 0.1006, 0.4791, 0.7253], ["Mg", 0.0897, 0.8021, 0.8839], ["Mg", 0.5738, 0.4313, 0.5812], ["O", 0.4573, 0.326, 0.867], ["Mg", 0.4531, 0.2969, 0.7129], ["O", 0.6301, 0.8455, 0.8928], ["Mg", 0.3465, 0.6772, 0.5233], ["Mg", 0.2821, 0.9686, 0.506], ["O", 0.1304, 0.5685, 0.6376], ["O", 0.1723, 0.3566, 0.8087]]}, "definitions": "The barrier for holes is the channel's valence edge less the insulator's, and that for electrons is the insulator's conduction edge less the channel's. By our own rule, the glass's valence edge passes over one filled level for every 20 anions, which in oxides usually puts it 0.2 to 0.7 eV under the highest, and with nitrogen can put it further. Its conduction edge passes over up to as many empty levels that are spread over fewer than ten atoms.", "run_times": ["r²SCAN and HSE06 on the channel's crystal in our DFT code (8 atoms): 26 s on 16 vCPUs (Intel Xeon).", "melt, quench and vibrations of the glass with PET-MAD, 6 runs (129 atoms): 1,423 to 2,950 s each on 4 vCPUs (AMD EPYC, Intel Xeon).", "r²SCAN relaxation of the glass in our DFT code, 6 runs (129 atoms): 160 to 413 s each on 16 vCPUs (Intel Xeon).", "levels of the glass in our DFT code, once with HSE06 and twice with dielectric-dependent PBE0, 6 runs (129 atoms): 601 to 779 s each on 16 vCPUs (Intel Xeon).", "melt and quench of the insulator on the channel with PET-MAD, 10 runs (243 atoms): 564 to 1,978 s each on 16 vCPUs (AMD EPYC, Intel Xeon).", "r²SCAN relaxation of the stack in our DFT code, 10 runs (243 atoms): 98 to 463 s each on 16 vCPUs (AMD EPYC, Intel Xeon)."]}